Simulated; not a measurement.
{"formula": "La2PtSi", "space_group": "P2_1/m", "property": "relaxed structure and formation energy", "method": {"name": "r²SCAN", "program": "dft", "known_error": "On alloys and other crystals with few anions or none in our tests, it missed measured formation enthalpies by 0.05 eV per atom and volumes by 1.5% on average. Its competing phases and elements may have used any of our builds. Put on one zero, their energies agreed within 0.13 meV per atom in nine of ten, but about one magnetic run in fifty ended in another state."}, "notes": ["A learned potential took the relaxation's first steps, and DFT finished it. No distortion of lower symmetry was looked for, except any that an order of spins or orbitals brings, so the crystal may be unstable against one.", "The values with spin–orbit coupling rest on a further run, with no atom moved. All the others leave it out.", "The hull is built from a list of measured and predicted phases of these elements, in the same method. Most of those were relaxed by a learned potential and then loosely by DFT, which in a few left the potential's cell as it was.", "In our tests the cohesive energies of 22 transition metals missed by 0.4 eV per atom on average, and a compound carries its elements' errors in proportion.", "The states at the Fermi level are averaged over about 0.1 eV.", "A label such as La1 counts that element's sites, in the structure's order.", "The formation energy is relative to double hcp La, fcc Pt and diamond Si."], "values": {"formation_energy_eV_per_atom": -1.002, "energy_above_hull_meV_per_atom": 43, "cohesive_energy_eV_per_atom": 5.56, "band_gap_eV": 0.0, "states_at_fermi_level_per_eV_per_atom": 0.5, "unenhanced_sommerfeld_coefficient_mJ_per_K2_per_mol_of_atoms": 1.18, "density_g_per_cm3": 7.98, "volume_Å3_per_atom": 26.06, "magnetic_order": "none", "formation_energy_with_spin_orbit_eV_per_atom": -0.994, "band_gap_with_spin_orbit_eV": 0.0, "states_at_fermi_level_with_spin_orbit_per_eV_per_atom": 0.5, "dimensions_of_bonding": 3, "is_polar": false, "nearest_neighbours_Å": {"Pt–Si": 2.67, "La–Pt": 3.11, "La–Si": 3.12}, "neighbours": {"La1": "4 Si (1 at 3.12, 1 at 3.17 and 2 at 3.22 Å), 3 Pt (2 at 3.12 and 1 at 3.21 Å) and 4 La (2 at 3.80 and 2 at 3.89 Å)", "La2": "4 Pt (2 at 3.11, 1 at 3.17 and 1 at 3.28 Å), 3 Si (1 at 3.15 and 2 at 3.22 Å) and 6 La (2 at 3.77, 2 at 3.87 and 2 at 3.89 Å)", "Pt": "2 Si at 2.67 Å (110° apart) and 7 La at 3.11 to 3.28 Å", "Si": "2 Pt at 2.67 Å (110° apart) and 7 La at 3.12 to 3.22 Å"}, "lowest_mixture_of_other_formulas": [{"formula": "LaPt", "space_group": "Cmcm", "share_of_atoms": 0.444, "formation_energy_eV_per_atom": -1.273, "structure_is_from": "the Materials Project"}, {"formula": "La4Si3", "space_group": "I-43d", "share_of_atoms": 0.389, "formation_energy_eV_per_atom": -0.762, "structure_is_by_analogy": true}, {"formula": "La2PtSi3", "space_group": "P6/mmm", "share_of_atoms": 0.167, "formation_energy_eV_per_atom": -1.102, "structure_is_from": "our own calculations"}], "energy_above_that_mixture_meV_per_atom": 43}, "structure": {"cell": {"a": 5.953, "b": 4.372, "c": 8.478, "beta": 109.08}, "sites": [["La", "2e", 0.1966, 0.25, 0.4164], ["La", "2e", 0.7163, 0.25, 0.9387], ["Pt", "2e", 0.1549, 0.25, 0.7848], ["Si", "2e", 0.6422, 0.25, 0.2895]], "relaxed_in": "r²SCAN", "before_relaxation": {"source": "a calculated one from the Alexandria database", "space_group": "P2_1/m", "cell": {"a": 5.915, "b": 4.364, "c": 8.422, "beta": 107.83}, "sites": [["La", "2e", 0.2012, 0.25, 0.4181], ["La", "2e", 0.7165, 0.25, 0.9344], ["Pt", "2e", 0.1572, 0.25, 0.7851], ["Si", "2e", 0.6448, 0.25, 0.2891]]}}, "notes_on_the_results": {"notes": ["Another structure of this formula, one from Alexandria in space group Amm2, lies 18 meV per atom below the crystal. That structure has a formation energy of −1.020 eV per atom and 25.9 Å³ per atom, and is listed with 4 atoms in its primitive cell. On its own mesh of k-points, that structure's gap is zero in r²SCAN.", "No lower state came from starting with parallel spins."]}, "run_times": {"relaxation_and_ground_state": ["The learned potential PET-MAD, first guess at the structure, which DFT may not use (8 atoms): 19 s on 4 vCPUs (AMD EPYC).", "r²SCAN single point, 4 runs (8 atoms): from 13 s (168 k-points, light settings) to 28 s (168 k-points, spin-polarised, light settings) on 4 vCPUs (Intel Xeon), summing to 92 s.", "r²SCAN single point (8 atoms, 420 k-points): 12 s on 16 vCPUs (Intel Xeon).", "r²SCAN relaxation (8 atoms, 200 k-points, 9 steps): 18 s on 16 vCPUs (Intel Xeon).", "r²SCAN single point with band energies (8 atoms, 240 k-points, bands at 306 k-points): 16 s on 16 vCPUs (Intel Xeon).", "r²SCAN single point with density of states (8 atoms, 96 k-points, 768-point k-mesh for the density of states): 15 s on 16 vCPUs (Intel Xeon).", "r²SCAN+SOC single point with density of states (8 atoms, 96 k-points, 768-point k-mesh for the density of states): 22 s on 16 vCPUs (AMD EPYC).", "Together these used 30 vCPU-minutes."]}}